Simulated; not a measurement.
{"material": "amorphous SiO₂/largely crystalline HfO₂ with an oxide layer of 75% Ti and 25% Mo", "family": "dipole layers between amorphous silica and largely crystalline hafnia", "design": {"dopant": "Ti", "codopant": "Mo", "share": 25}, "added_cations_1e14_per_cm2": {"Mo": 1.81, "Ti": 5.44}, "method": "Learned potentials made this structure. NEP89 quenched the two films, and PET-MAD relaxed them, and then, with every mass set to 25 u, melted the middle of the stack at 5000 K, held it at 3200 K for 4.5 ps, cooled it to 1400 K in 9 ps and then to 100 K, and relaxed it. r²SCAN at 500 eV (PAW, Γ point, dipole correction) then relaxed it for up to 12 steps, towards 0.12 eV/Å. Atoms tagged 0 stayed where the potentials put them, and those tagged 2 moved as one body. The undoped stacks' and crystalline oxides' values were calculated beforehand in the DFT code, with the same PAW files. A threshold shift is the vacuum step of a blank, which is the same stack with a layer of HfO₂, less this stack's.", "check_against_measurements": "This method missed its check: for six elements, differences between mean shifts were 0.32 V off, where 0.25 was allowed and predicting no change gives 0.44. That supports a large change's direction, and not its size. The other quantities are unchecked. No measured shift was compared for Mo. Measured with Ti alone, in other stacks: about +0.25 V for 1 nm of its oxide (Maeng et al., Applied Physics Letters 96, 082905, 2010).", "limits": "There is no silicon channel, gate metal or fixed charge, and the layer was put at the interface by hand. The potentials have no explicit long-range electrostatics. PET-MAD's energies favour large dipoles more than r²SCAN's do, so it probably exaggerates differences between layers. The slab's free faces can set its gap. The melt's height is fixed by an assumed volume for each oxide, which the added thickness mostly repeats.", "note": "This is one small glass. Its step scatters from glass to glass by 0.6 to 1.2 V, depending on the layer, so only the mean of many is a prediction. A state's shares are as the DFT code divides it among the atoms, and another division would give other shares.", "zero_of_the_shifts": "The blank only adds HfO₂ to HfO₂, which should shift nothing, yet its vacuum step lies 0.26 ± 0.05 V from that of the stack with no layer, for an unknown cause. So the zero of these shifts is unsure by about that much, and those from the blank were mostly more negative than the measured ones. This layer's mean shift is negative from the blank and positive from the stack with no layer, so the calculation doesn't show which way it moves a threshold.", "threshold_shift_of_all_cells_V": {"mean": -0.128, "standard_error": 0.061, "cells": 125, "mean_from_the_stack_with_no_layer": 0.131}, "r2SCAN": {"vacuum_step_hafnia_less_silica_eV": -1.012, "slab_gap_eV": 2.48, "highest_filled_state_shares": {"O": 0.95, "Si": 0.0, "Hf": 0.04, "Ti": 0.01, "Mo": 0.0}, "lowest_empty_state_shares": {"O": 0.37, "Si": 0.01, "Hf": 0.03, "Ti": 0.0, "Mo": 0.59}, "threshold_shift_V": 0.238, "largest_force_left_eV_per_angstrom": 0.098, "dopants": {"Mo": {"effective_coordination_number": 4.32, "oxygen_bond_angstrom": 1.818, "share_of_its_oxygens_on_Si": 0.22, "share_of_its_oxygens_on_Hf": 0.44}, "Ti": {"effective_coordination_number": 4.88, "oxygen_bond_angstrom": 1.906, "share_of_its_oxygens_on_Si": 0.11, "share_of_its_oxygens_on_Hf": 0.82}}, "Si_O_Si_bridges": 44, "oxygens_on_one_Si": 8, "O_O_bonds": 0}, "structure_from_the_learned_potentials": {"cell_angstrom": [10.5, 10.5, 30.0], "elements": "O O O O O O Si O O O O Si O Si O O O O O O Si Si O O O Si O O Si Si O O Si O O O Si Si O O O Si O Si O Si O O O O O Si Si Si O O Si Si O Si O Si O Si O O O Si O O O Si O O O Hf O O O Hf Hf Hf O O O Hf Hf O O O O O O O O O O O Hf O O Hf O Hf O Hf O O Hf Hf O O Hf O O Hf Hf Hf O O O O O Hf Hf Hf O O O O O O Hf O O O Hf Hf O O Hf Hf O O O Ti Ti Ti O O Mo O Ti O O O O O O O O O O O O O Mo Ti O Ti", "tags": "10001101011011010100010001101011110100110100101110011000110110110010001012112222121121221212222111111221211221212112211222212111121221121112221211111111111111111111111111", "positions_angstrom": [[10.193, 7.443, 11.16], [0.661, 9.747, 8.465], [6.392, 0.08, 6.2], [7.056, 6.276, 8.09], [9.127, 0.819, 12.045], [6.618, 4.416, 10.002], [3.548, 4.322, 8.712], [7.543, 4.066, 20.476], [1.014, 5.761, 5.842], [1.996, 9.248, 10.849], [2.586, 7.097, 18.591], [2.032, 4.522, 6.141], [3.535, 9.149, 12.931], [6.285, 9.386, 10.176], [0.21, 8.219, 6.347], [8.67, 2.011, 9.725], [8.786, 9.761, 7.19], [3.47, 5.248, 10.014], [6.623, 9.384, 8.615], [3.448, 2.837, 9.36], [7.683, 5.137, 9.021], [3.425, 9.821, 11.452], [4.848, 4.446, 7.743], [6.923, 8.059, 6.265], [3.56, 4.6, 5.49], [10.308, 6.31, 9.942], [5.082, 4.138, 12.128], [0.083, 6.417, 8.254], [1.532, 10.304, 9.698], [8.781, 2.547, 8.215], [6.922, 8.103, 10.908], [2.15, 3.373, 11.616], [1.911, 1.792, 11.669], [3.297, 0.928, 11.751], [0.452, 0.403, 6.087], [9.704, 0.593, 14.614], [10.4, 6.648, 6.644], [6.131, 1.59, 6.768], [0.984, 5.387, 10.558], [7.573, 4.835, 12.52], [1.228, 3.154, 5.692], [2.388, 4.925, 11.216], [7.602, 1.926, 7.327], [0.953, 1.858, 6.653], [8.189, 7.517, 13.036], [5.069, 4.354, 6.136], [8.815, 5.712, 10.022], [4.735, 9.381, 10.626], [7.046, 2.459, 11.751], [2.431, 1.623, 7.263], [10.278, 2.245, 7.708], [9.972, 1.437, 13.291], [7.995, 1.375, 11.05], [3.51, 1.493, 8.455], [5.62, 2.829, 5.816], [5.017, 1.381, 7.921], [6.711, 7.77, 12.481], [6.58, 3.977, 11.573], [8.871, 6.285, 6.157], [4.592, 5.43, 12.999], [1.039, 1.201, 10.378], [7.275, 6.494, 6.499], [7.792, 4.177, 15.379], [9.807, 7.313, 12.777], [2.263, 4.556, 7.753], [8.531, 4.134, 8.083], [6.988, 0.203, 10.714], [10.399, 9.663, 7.02], [6.222, 5.468, 5.744], [3.064, 0.186, 9.264], [0.097, 8.356, 13.72], [7.186, 9.444, 7.08], [6.849, 10.186, 17.688], [4.061, 10.298, 24.498], [0.573, 9.141, 20.425], [9.138, 8.196, 20.301], [9.297, 2.652, 22.497], [7.557, 7.858, 24.453], [7.563, 10.301, 24.501], [5.808, 3.899, 24.081], [5.873, 2.958, 20.415], [7.56, 1.241, 22.976], [9.678, 6.712, 18.998], [7.577, 1.539, 20.816], [4.058, 2.605, 24.448], [10.198, 9.397, 15.388], [4.063, 6.486, 22.975], [9.31, 0.122, 22.687], [5.119, 2.74, 16.486], [4.057, 5.049, 24.506], [9.506, 4.295, 18.805], [2.303, 2.645, 22.496], [0.563, 5.045, 24.51], [9.305, 7.899, 22.495], [5.812, 0.122, 22.684], [5.093, 8.109, 18.324], [5.518, 6.689, 12.567], [3.96, 6.79, 20.819], [2.276, 2.977, 20.367], [7.668, 6.741, 20.926], [7.536, 1.607, 16.228], [5.812, 9.151, 24.073], [5.806, 2.649, 22.493], [2.382, 8.12, 20.406], [7.558, 5.05, 24.51], [9.27, 2.887, 20.37], [4.13, 3.964, 20.153], [0.553, 2.603, 24.451], [9.307, 3.9, 24.085], [5.84, 7.814, 20.27], [5.812, 5.37, 22.691], [4.027, 1.59, 20.893], [7.56, 6.489, 22.981], [4.254, 9.412, 20.493], [7.223, 9.43, 20.579], [2.314, 9.148, 24.073], [0.564, 6.483, 22.978], [6.948, 8.189, 16.986], [0.472, 4.028, 20.818], [2.319, 7.894, 22.489], [7.552, 2.607, 24.453], [4.067, 7.856, 24.446], [9.311, 5.373, 22.698], [3.46, 8.577, 17.354], [4.06, 1.236, 22.973], [5.82, 4.658, 16.206], [0.845, 6.636, 20.856], [8.89, 1.792, 18.593], [0.389, 1.489, 20.673], [0.568, 7.854, 24.445], [5.222, 8.212, 15.796], [2.311, 5.367, 22.688], [9.311, 9.152, 24.078], [0.624, 9.909, 17.08], [5.684, 1.468, 18.969], [0.561, 10.294, 24.504], [7.76, 5.631, 18.937], [0.654, 0.093, 18.974], [4.18, 0.052, 17.479], [2.308, 0.119, 22.684], [0.559, 1.235, 22.978], [2.309, 3.899, 24.081], [2.472, 9.575, 18.896], [5.812, 7.898, 22.489], [2.33, 1.508, 19.005], [0.493, 5.372, 19.51], [7.566, 0.22, 19.328], [5.612, 1.136, 16.914], [8.559, 8.593, 15.969], [9.542, 2.985, 13.411], [4.548, 9.336, 14.465], [4.851, 5.173, 14.558], [3.928, 0.402, 19.416], [10.022, 5.812, 13.417], [7.533, 7.772, 18.843], [9.194, 9.892, 19.098], [1.057, 1.401, 12.976], [5.772, 5.83, 19.465], [5.02, 0.413, 15.016], [2.966, 8.992, 15.4], [3.034, 5.663, 12.522], [7.011, 6.176, 16.963], [7.091, 3.858, 17.89], [2.082, 4.585, 19.001], [4.29, 5.314, 17.352], [10.023, 3.066, 16.321], [8.492, 2.856, 17.01], [3.907, 5.59, 19.033], [6.089, 8.994, 13.402], [8.781, 4.526, 13.817]]}, "structure_after_r2SCAN": {"cell_angstrom": [10.5, 10.5, 30.0], "elements": "O O O O O O Si O O O O Si O Si O O O O O O Si Si O O O Si O O Si Si O O Si O O O Si Si O O O Si O Si O Si O O O O O Si Si Si O O Si Si O Si O Si O Si O O O Si O O O Si O O O Hf O O O Hf Hf Hf O O O Hf Hf O O O O O O O O O O O Hf O O Hf O Hf O Hf O O Hf Hf O O Hf O O Hf Hf Hf O O O O O Hf Hf Hf O O O O O O Hf O O O Hf Hf O O Hf Hf O O O Ti Ti Ti O O Mo O Ti O O O O O O O O O O O O O Mo Ti O Ti", "tags": "10001101011011010100010001101011110100110100101110011000110110110010001012112222121121221212222111111221211221212112211222212111121221121112221211111111111111111111111111", "positions_angstrom": [[10.171, 7.499, 11.114], [0.661, 9.747, 8.465], [6.392, 0.08, 6.2], [7.056, 6.276, 8.09], [9.125, 0.863, 12.047], [6.609, 4.422, 9.994], [3.548, 4.322, 8.712], [7.572, 4.237, 20.422], [1.014, 5.761, 5.842], [2.003, 9.25, 10.844], [2.604, 7.265, 18.545], [2.032, 4.522, 6.141], [3.559, 9.147, 12.911], [6.287, 9.399, 10.173], [0.21, 8.219, 6.347], [8.666, 2.021, 9.725], [8.786, 9.761, 7.19], [3.464, 5.259, 10.006], [6.623, 9.384, 8.615], [3.448, 2.837, 9.36], [7.683, 5.137, 9.021], [3.426, 9.834, 11.445], [4.848, 4.446, 7.743], [6.923, 8.059, 6.265], [3.56, 4.6, 5.49], [10.297, 6.33, 9.933], [5.079, 4.168, 12.134], [0.083, 6.417, 8.254], [1.532, 10.304, 9.697], [8.781, 2.547, 8.215], [6.918, 8.114, 10.895], [2.134, 3.39, 11.595], [1.902, 1.808, 11.664], [3.284, 0.941, 11.758], [0.452, 0.403, 6.087], [9.678, 0.69, 14.621], [10.4, 6.648, 6.644], [6.131, 1.59, 6.768], [0.98, 5.427, 10.562], [7.574, 4.868, 12.492], [1.228, 3.154, 5.692], [2.377, 4.944, 11.208], [7.602, 1.926, 7.327], [0.953, 1.858, 6.653], [8.187, 7.531, 13.018], [5.069, 4.354, 6.136], [8.816, 5.71, 10.021], [4.737, 9.414, 10.611], [7.029, 2.476, 11.744], [2.431, 1.623, 7.263], [10.278, 2.245, 7.708], [9.96, 1.505, 13.281], [7.986, 1.394, 11.05], [3.51, 1.493, 8.455], [5.62, 2.829, 5.816], [5.017, 1.381, 7.921], [6.707, 7.8, 12.471], [6.572, 3.995, 11.568], [8.871, 6.285, 6.157], [4.582, 5.471, 12.98], [1.039, 1.2, 10.378], [7.275, 6.494, 6.499], [7.793, 4.334, 15.34], [9.808, 7.375, 12.739], [2.263, 4.556, 7.753], [8.531, 4.134, 8.083], [6.994, 0.208, 10.72], [10.399, 9.663, 7.02], [6.222, 5.468, 5.744], [3.064, 0.186, 9.264], [0.083, 8.447, 13.664], [7.186, 9.444, 7.08], [6.878, 10.337, 17.606], [4.088, 10.496, 24.432], [0.597, 9.322, 20.358], [9.16, 8.38, 20.236], [9.324, 2.849, 22.43], [7.584, 8.056, 24.386], [7.59, 10.498, 24.434], [5.835, 4.097, 24.014], [5.903, 3.12, 20.347], [7.586, 1.438, 22.909], [9.706, 6.89, 18.952], [7.606, 1.718, 20.75], [4.085, 2.803, 24.381], [10.212, 9.49, 15.345], [4.09, 6.683, 22.908], [9.337, 0.319, 22.62], [5.156, 2.883, 16.45], [4.084, 5.246, 24.44], [9.538, 4.467, 18.743], [2.33, 2.843, 22.429], [0.59, 5.243, 24.444], [9.332, 8.097, 22.429], [5.839, 0.32, 22.617], [5.114, 8.272, 18.276], [5.512, 6.723, 12.543], [3.985, 6.971, 20.754], [2.298, 3.144, 20.298], [7.694, 6.93, 20.862], [7.575, 1.769, 16.169], [5.839, 9.348, 24.006], [5.833, 2.846, 22.426], [2.399, 8.304, 20.344], [7.585, 5.248, 24.444], [9.298, 3.071, 20.306], [4.166, 4.133, 20.09], [0.58, 2.801, 24.385], [9.334, 4.098, 24.019], [5.866, 7.992, 20.215], [5.838, 5.567, 22.624], [4.049, 1.777, 20.821], [7.587, 6.686, 22.914], [4.264, 9.598, 20.436], [7.236, 9.61, 20.494], [2.34, 9.345, 24.007], [0.591, 6.68, 22.912], [6.947, 8.33, 16.938], [0.495, 4.215, 20.767], [2.346, 8.092, 22.422], [7.579, 2.804, 24.387], [4.094, 8.054, 24.38], [9.338, 5.57, 22.632], [3.478, 8.724, 17.304], [4.086, 1.434, 22.907], [5.83, 4.8, 16.182], [0.88, 6.818, 20.798], [8.923, 1.965, 18.522], [0.43, 1.683, 20.6], [0.595, 8.051, 24.379], [5.201, 8.291, 15.751], [2.338, 5.565, 22.622], [9.338, 9.349, 24.012], [0.623, 10.036, 17.03], [5.722, 1.616, 18.907], [0.588, 10.492, 24.438], [7.783, 5.801, 18.887], [0.678, 0.262, 18.901], [4.22, 0.194, 17.425], [2.335, 0.317, 22.618], [0.586, 1.433, 22.911], [2.336, 4.096, 24.014], [2.493, 9.746, 18.828], [5.839, 8.095, 22.422], [2.358, 1.683, 18.927], [0.518, 5.549, 19.456], [7.581, 0.406, 19.256], [5.653, 1.259, 16.816], [8.578, 8.7, 15.926], [9.539, 3.057, 13.384], [4.568, 9.437, 14.43], [4.834, 5.246, 14.539], [3.949, 0.572, 19.341], [10.058, 5.878, 13.365], [7.565, 7.936, 18.778], [9.214, 10.076, 19.057], [1.047, 1.443, 12.98], [5.804, 6.004, 19.427], [5.084, 0.523, 14.949], [2.976, 9.182, 15.366], [3.024, 5.685, 12.508], [7.031, 6.324, 16.922], [7.127, 4.008, 17.852], [2.111, 4.746, 18.952], [4.335, 5.504, 17.317], [10.039, 3.284, 16.243], [8.518, 3.026, 16.948], [3.932, 5.76, 19.001], [6.113, 9.042, 13.379], [8.796, 4.61, 13.785]]}, "run_times": ["melt and quench of 2 cells with the learned potential PET-MAD, 64 runs (170 atoms): 2,052 to 5,872 s each on 4 vCPUs (AMD EPYC, Intel Xeon).", "r²SCAN relaxation, 127 runs (170 atoms): 117 to 719 s each on 16 vCPUs (AMD EPYC, Intel Xeon).", "HSE06 single point, 4 runs (170 atoms): 478 to 1,026 s each on 16 vCPUs (AMD EPYC, Intel Xeon)."]}